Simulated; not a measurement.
{"formula": "LaPdGa", "space_group": "Pnma", "property": "surface energy and work function", "of": {"face": "(1 0 0)", "termination": "La, with Ga at 0.96 Å beneath it as cut"}, "method": {"name": "r²SCAN on a slab", "program": "our DFT code", "known_error": "In our r²SCAN tests, work functions were 0.2 eV too low on average and up to 0.7 (37 faces of 16 crystals), and five elements' mean surface energies within 21% of measurement; compounds' are untested."}, "notes": ["The surface stress is rough: in our test on one face of a metal, it went from 0.8 to 1.9 N/m with the mesh and the thickness.", "The cut breaks 16.8 La–Ga (3.25 to 3.39 Å), 11.2 La–La (3.75 to 3.79 Å), 11.2 La–Pd (3.38 Å) and 5.6 Pd–Ga (2.73 Å) bonds per nm², for the two new faces together.", "The slab is bare and stoichiometric. A learned potential (PET-OMat) chose its cut and starting positions, from which r²SCAN relaxed it. A reconstruction may have been missed, and no other thickness was tried."], "caution": "The crystal's structure or ground state is in some doubt; see the notes after the results.", "values": {"surface_energy_J_per_m2": 1.11, "work_function_eV": 2.45, "tensile_surface_stress_averaged_over_directions_N_per_m": 1.1, "outer_atoms_move_out_from_slab_middle_A": {"La": -0.17}}, "structure": {"cell": {"a": 7.289, "b": 4.642, "c": 7.707}, "sites": [["La", "4c", 0.0319, 0.25, 0.192], ["Pd", "4c", 0.2903, 0.25, 0.9023], ["Ga", "4c", 0.1638, 0.25, 0.5772]], "relaxed_in": "r²SCAN", "starting_structure": "a calculated one from the Open Quantum Materials Database", "slab": {"atoms": 24, "thickness_A": 14.6, "surface_cell": {"a": 4.64, "b": 7.71, "gamma": 90.0}}}, "ground_state": {"method": "r²SCAN", "program": "our DFT code", "energy_above_hull_meV_per_atom": 0, "magnetic_order": "none"}, "notes_on_the_results": {"notes": ["Another cut of this face gives 1.23 J/m².", "The remaining notes are on the crystal's structure and ground state.", "Only estimates put some other structures of this formula higher, so one may still be lower. They rest partly on a stored DFT result in ABINIT's r²SCAN, shifted by a fit to the scale of our DFT code's r²SCAN, and partly on a structure that a learned potential relaxed, and DFT didn't."]}, "run_times": {"this_property": ["The learned potential PET-OMat, first guess at the structure, which DFT may not use (12 atoms): 10 s on 4 vCPUs (AMD EPYC).", "The learned potential PET-OMat, screening and relaxations of candidate slabs, 3 runs (at most 112 atoms): from 49 s (1 face) to 4.2 min (13 faces) on 16 vCPUs (AMD EPYC), summing to 5.9 min.", "Our DFT code, r²SCAN relaxation in a fixed cell (24 atoms, 32 k-points, cell with vacuum, 6 steps): 2.4 min on 4 vCPUs (Intel Xeon 6975P-C).", "Our DFT code, r²SCAN single point, 3 runs: from 54 s (12 atoms, 864 k-points) to 4.7 min (24 atoms, 72 k-points, cell with vacuum) on 4 vCPUs, summing to 7.0 min.", "Our DFT code, r²SCAN relaxation in a fixed cell, 4 runs (24 atoms, 40 k-points, cell with vacuum): from 28 s (6 steps) to 46 s (5 steps) on 16 vCPUs, summing to 2.2 min.", "Our DFT code, r²SCAN single point, 5 runs: from 20 s (12 atoms, 864 k-points) to 1.9 min (24 atoms, 96 k-points, cell with vacuum) on 16 vCPUs, summing to 4.1 min.", "Together these used 3.9 vCPU-hours.", "These runs were for 5 cuts of its faces together."]}}